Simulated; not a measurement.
{"formula": "MnSb2Se4", "space_group": "C2/m", "property": "altermagnetism and spin splitting", "method": {"name": "r²SCAN+rVV10", "program": "dft", "known_error": "Its classing of a given order agreed with a second analysis for all 137 antiferromagnets in our tests, so it is as sure as the calculated order and structure."}, "notes": ["The values leave out spin–orbit coupling.", "The remaining notes are on the crystal's structure and ground state.", "A non-collinear magnetic order, of which none was calculated, may be lower.", "Without a U, the gap in r²SCAN+rVV10 of a compound with moments on an open d shell can be several times too narrow.", "r²SCAN+rVV10 can choose the wrong magnetic order, or give one to a crystal that really has none."], "structure": {"cell": {"a": 13.204, "b": 3.967, "c": 15.419, "beta": 115.08}, "sites": [["Mn", "2a", 0, 0, 0], ["Mn", "2c", 0, 0, 0.5], ["Sb", "4i", 0.2314, 0, 0.3757], ["Sb", "4i", 0.3565, 0, 0.132], ["Se", "4i", 0.0124, 0, 0.1731], ["Se", "4i", 0.1653, 0, 0.6775], ["Se", "4i", 0.3419, 0, 0.9571], ["Se", "4i", 0.3952, 0, 0.5505]], "relaxed_in": "r²SCAN+rVV10", "starting_structure": "a calculated one from the Materials Project"}, "values": {"is_altermagnet": false, "largest_spin_moment_within_a_sphere_μB": 4.37}, "ground_state": {"method": "r²SCAN+rVV10", "program": "dft", "energy_above_hull_meV_per_atom": 0, "magnetic_order": "antiferromagnetic"}, "notes_on_the_results": {"notes": ["In the calculated order, spins are parallel out to 3.97 Å, and opposed in all of the Mn1–Mn1 pairs at 6.89 Å and in all of the Mn2–Mn2 pairs at 6.89 Å. An element's sites are numbered as they come in the structure. The real crystal's pattern can be another.", "It isn't an altermagnet, since a translation takes one spin's atoms to the other's, which makes the two spins' bands the same at every k-point. None of the orders that were searched is one."]}}